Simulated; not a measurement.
{"formula": "NdZnSbO", "space_group": "P4/nmm", "property": "refractive index and optical absorption", "method": {"name": "r²SCAN by independent particles, moved to HSE06's gap, without excitons, local fields, phonons or spin–orbit coupling", "program": "our DFT code", "known_error": "In our test on PbTe, whose gap spin–orbit coupling nearly closes, this method falsely made it a solar cell of 28% efficiency."}, "notes": ["If p, d or f levels of Sb form a band edge, spin–orbit coupling mixes them, which can brighten a weak or forbidden transition, though not one that parity forbids. The 4f electrons of Nd are held in the core, so every transition from or to them is missing, and the real crystal can absorb light below these onsets.", "Spin–orbit coupling, which is left out, may lower the onsets.", "The onsets share the error of HSE06's gap. In our tests on six semiconductors with 4f electrons in the core, HSE06's gap was narrower than the measured one, mostly an edge of absorption, by 0.35 eV on average and by up to 0.6.", "The remaining notes are on the crystal's structure and ground state.", "Nd is calculated as trivalent, with its 4f electrons held in the core, so their moment and levels are left out. Its PAW file is pslibrary's, regenerated with an added f projector that was set by agreement with VASP.", "The ground state's band edges weren't searched for again with spin–orbit coupling, so its gap with that may be too wide. The ground state's two gaps alone don't show whether spin–orbit coupling has inverted the bands.", "With spin–orbit coupling a gap in r²SCAN is usually too narrow, unless the bands are inverted, so it needn't be nearer the real one than the gap without.", "The ground state's values with spin–orbit coupling are our DFT code's without it, plus the changes that VASP finds in r²SCAN, since our DFT code can't add it with our PAW files that hold 4f electrons in the core."], "caution": "Some of these results are doubtful; see the notes after them.", "structure": {"origin_choice": 2, "cell": {"a": 4.171, "c": 9.57}, "sites": [["Nd", "2c", 0.25, 0.25, 0.3829], ["Zn", "2a", 0.75, 0.25, 0], ["Sb", "2c", 0.25, 0.25, 0.8191], ["O", "2b", 0.75, 0.25, 0.5]], "relaxed_in": "r²SCAN", "starting_structure": "a calculated one from the Materials Project"}, "values": {"refractive_index_at_long_wavelengths": 3.21, "electronic_permittivity": 10.3, "refractive_index_at_589_nm": 3.73, "refractive_index_at_589_nm_by_polarisation": {"across c": 3.84, "along c": 3.51}, "birefringence_at_long_wavelengths": 0.159, "birefringence_at_589_nm": 0.332, "abbe_number": null, "onset_of_direct_absorption_at_1_per_μm_eV": 2.61, "onset_above_band_gap_eV": 1.79, "onset_of_direct_absorption_at_10_per_μm_eV": 2.74, "direct_absorption_at_589_nm_per_μm": 0.21, "efficiency_of_an_ideal_solar_cell_0.5_μm_thick_by_direct_absorption_percent": 3.9}, "ground_state": {"method": "r²SCAN", "program": "our DFT code", "energy_above_hull_meV_per_atom": 0, "magnetic_order_without_4f_moments": "none"}, "notes_on_the_results": {"notes": ["Spin–orbit coupling takes much of r²SCAN's gap, so this spectrum, which lacks it, may be far from the real one.", "Every transition is moved up by 0.37 eV, which makes the least direct gap 0.83 eV, as in HSE06. That is also its band gap, to within 0.02 eV.", "The transition across r²SCAN's least direct gap, at Γ, is forbidden or nearly so: its Kane energy 2|p|²/m is under 0.01 eV. The first transition at that point whose mean Kane energy is 1 eV or more lies 2.00 eV higher.", "Direct absorption that is under 1 per μm, but can still matter in a thick piece, begins at the least direct gap of 0.83 eV.", "The polarisations' onsets lie close together: their spread, from where one reaches 1 per μm to where all do, is 0.06 eV.", "Up to 8 eV, the mean ε₂, smoothed, has a peak of 25 at 4.2 eV.", "Light of 589 nm lies above the direct gap, so the index there is the real part of a complex one, which we haven't tested and which can change fast with the wavelength. The mean index rises by 0.6648 from 656 to 486 nm, for an Abbe number of 4.1, which doesn't count, since the crystal absorbs at or near those wavelengths.", "Sunlight (AM1.5G) offers 53.2 mA/cm² above the band gap of 0.82 eV, of which a film 500 nm thick on a mirror, with no reflection at its front, absorbs 8.6. With only the radiative loss of a perfect absorber with that gap, a film's efficiency would be 3.9%.", "The remaining notes are on the crystal's structure and ground state.", "Without spin–orbit coupling, a narrow gap in r²SCAN of a compound of Sb, Te, Hg or Tl can be too wide as well as too narrow."]}, "run_times": {"this_property": ["Our DFT code, HSE06 single point with band energies (8 atoms, 147 k-points, bands at 5 k-points): 2.2 min on 16 vCPUs (AMD EPYC).", "Our DFT code, r²SCAN single point with independent-particle optics, 2 runs (8 atoms, 196 k-points): 9 s (1 k-point for the optics, 21 empty bands) and 2.9 min (43 empty bands) on 4 vCPUs (AMD EPYC).", "Together these used 48 vCPU-minutes."]}}